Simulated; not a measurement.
{"formula": "ThHg2", "space_group": "P6_3/mmc", "property": "phonon-limited electrical resistivity", "method": {"name": "Harmonic phonons and their coupling to the electrons by linear response in PBEsol, with spin–orbit coupling, and then the Boltzmann equation, whose result our own script scales to the converged plasma energy", "program": "dft", "known_error": "In our tests on 16 heavy metals it gave 0.6 to 1.3 times the measured resistivities, and typically 0.85 times."}, "notes": ["The mesh of phonons stands for a supercell 14 Å wide. The electrons' smearing of 0.4 eV, with which the phonons were calculated, can hide a weak charge-density wave. For the sums over the Fermi surface, the phonons and their coupling were interpolated onto a much denser mesh.", "The resistivity that is given without an axis is the inverse of the conductivity's mean over directions, the mean free path is a mean too, and the plasma energy a root mean square.", "In our tests on 19 superconductors, which were without spin–orbit coupling, λ in PBEsol missed the value inferred from experiment by a factor of 1.4 on average.", "It's in PBEsol since we don't run r²SCAN's linear response with spin–orbit coupling."], "caution": "Some of these results are doubtful; see the notes after them.", "structure": {"cell": {"a": 4.859, "c": 7.588}, "sites": [["Th", "2b", 0, 0, 0.25], ["Hg", "4f", "1/3", "2/3", 0.044]], "relaxed_in": "r²SCAN", "starting_structure": "a measured one from the Crystallography Open Database"}, "values": {"resistivity_300K_microohm_cm": 74, "resistivity_by_axis_300K_microohm_cm": {"a": 64, "c": 110}, "resistivity_rise_300K_percent_per_K": 0.34, "resistivity_77K_microohm_cm": 16, "resistivity_of_8nm_wire_along_best_of_three_axes_300K_microohm_cm": 110, "current_weighted_mean_free_path_300K_nm": 8.5, "drude_lifetime_300K_fs": 16, "electronic_thermal_conductivity_by_wiedemann_franz_300K_W_per_m_K": 9.9, "plasma_energy_eV": 2.0, "plasma_energy_by_axis_eV": {"a": 2.1, "c": 1.7}, "root_mean_square_fermi_speed_1e6_m_per_s": 0.31, "states_of_both_spins_at_fermi_level_per_eV_per_atom": 0.41, "electron_phonon_coupling_lambda": 0.27, "transport_electron_phonon_coupling": 0.3, "phonon_energy_below_which_half_of_the_transport_coupling_lies_meV": 8.7, "phonon_energy_below_which_half_of_the_resistivity_at_77K_lies_meV": 8.3}, "ground_state": {"method": "r²SCAN", "program": "dft", "energy_above_hull_meV_per_atom": 0, "magnetic_order": "none"}, "notes_on_the_results": {"notes": ["The ground state is a semimetal, whose bands overlap by under 0.5 eV, so the values depend strongly on where the functional puts the bands' edges. Two such crystals that we compared with measurements got only about a third of their measured resistivities.", "The values aren't for the structure given, but for the one to which it relaxes again in PBEsol without spin–orbit coupling, where its volume is 3.7% smaller and its cell's proportions change by 2%.", "In μΩ cm, the resistivity is 1207 times the transport coupling, λ_tr, over the square of the plasma energy in eV, times 0.99 for how fully 300 K excites the phonons, and times 0.85 for the rest: the current favours the states that scatter least, and the bands change within kT of the Fermi level. The rise with temperature and the value at 77 K are by Ziman's formula, which at 77 K lay 10 to 80% above the full Boltzmann equation in our tests.", "The wire is a square one along a, the best of three directions at right angles, whose walls scatter every electron diffusely. Wires in other directions may differ: in our two tests on cubic metals, they gave up to 7% more in NiAl, and about twice as much in ReO₃.", "The mean free path isn't scaled to the converged plasma energy, and its convergence with the mesh for the Fermi surface wasn't checked. With an eighth of the points on the mesh for the Fermi surface, the resistivity comes out 1% higher, and the wire's differs by under 1%. The full mesh's density of states is within 3% of the converged one. The phonons' own mesh wasn't refined. At q = (0.5, 0, 0) and q = (0.5, 0, 0.5) in the reciprocal axes of the cell that is given, where a distortion would double the primitive cell, the phonons are merely interpolated, so an instability there could be missed.", "The remaining notes are on the crystal's structure and ground state.", "Only estimates put some other structures of this formula higher, so one may still be lower. They rest on stored DFT results in the DFT code's r²SCAN."]}, "run_times": {"this_property": ["PBEsol single point, 2 runs (6 atoms): 9 s (75 k-points) and 13 s (700 k-points) on 4 vCPUs (Intel Xeon).", "PBEsol relaxation (6 atoms, 320 k-points, 6 steps): 17 s on 4 vCPUs (Intel Xeon).", "PBEsol+SOC DFPT electron–phonon coupling with its ground state, Boltzmann resistivity and Eliashberg equations (6 atoms, 144 k-points, 18-point q-mesh, 3,888-point fine k- and q-mesh): 23 min on 60 vCPUs (Intel Xeon).", "Together these used 23 vCPU-hours."]}}